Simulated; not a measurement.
{"formula": "Fe15ZnAl4", "space_group": "P4/mmm", "property": "orbital make-up of the electronic states", "method": {"name": "r²SCAN, with Löwdin's projections of the states", "program": "our DFT code", "known_error": "In our tests on 61 crystals, our DFT code and VASP agreed within 0.05 eV on a centre and 1 point on a share nine times in ten, but another choice of orbitals often changes a share by 10 to 60% of itself, and typically moves a centre by 0.1 eV, or by 0.3 for an early metal's d and 0.7 for a metal's p."}, "notes": ["Our DFT code projects the states on free atoms' orbitals, made orthogonal by Löwdin's method, and our own script averages over energy, so counts and shares are approximate.", "A shell's centre is the mean energy of the middle 80% of its filled states, over all its element's atoms, and its marks are the means around their 10% and 90% points. Its count includes its share of the bonds, so a formally empty shell has one too.", "In our tests against measurement (in arXiv:1505.05245 and arXiv:2007.11150), r²SCAN put the d states of Zn and Cd 1.6 to 3.2 eV too high.", "Energies are from the Fermi level, and states are counted down to −12 eV, or −17 for Zn 3d and Al 3p. A shell may have gaps between its marks, so its centre is a mean and needn't be a level. Weight in a distant band can pull a mark far out, and the centre too.", "Densities of states are of both spins, and are converged to about 5%, except beside narrow peaks and in dips. Those at the Fermi level are averaged over about 0.1 eV, so beside a steep edge they take in its tail.", "The rest of the states lies in shells that aren't named, such as most elements' outer s, or in no orbital, as between the atoms. Most metals' empty p shells aren't projected on, so their neighbours' counts and shares take in part of that weight.", "The remaining notes are on the crystal's structure and ground state.", "r²SCAN puts the magnetic metals Cr, Fe and Co too low in energy beside many of their compounds, so one that has been made can seem unstable, most of all where that element is among its competing phases.", "r²SCAN can give a metal moments that are too large, or that the real one lacks, and can choose the wrong order."], "structure": {"cell": {"a": 3.635, "c": 18.277}, "sites": [["Fe", "1a", 0, 0, 0], ["Fe", "2e", 0, 0.5, 0.5], ["Fe", "2g", 0, 0, 0.2002], ["Fe", "2g", 0, 0, 0.4], ["Fe", "4i", 0, 0.5, 0.1], ["Fe", "4i", 0, 0.5, 0.2999], ["Zn", "1c", 0.5, 0.5, 0], ["Al", "2h", 0.5, 0.5, 0.1996], ["Al", "2h", 0.5, 0.5, 0.3999]], "relaxed_in": "r²SCAN", "starting_structure": "a calculated one from the Alexandria database"}, "values": {"filled_shells": {"Fe 3d": {"electrons_per_atom": 6.8, "centre_eV": -2.6, "lower_mark_eV": -4.6, "upper_mark_eV": -0.8}, "Zn 3d": {"electrons_per_atom": 9.9, "centre_eV": -7.45, "lower_mark_eV": -7.6, "upper_mark_eV": -6.9}, "Al 3p": {"electrons_per_atom": 2.6, "centre_eV": -3.95, "lower_mark_eV": -6.9, "upper_mark_eV": -1.3}}, "states_at_the_fermi_level_per_eV_per_atom": 0.42, "mean_states_per_eV_per_atom_in_ranges_from_the_fermi_level": {"−1.5 to 0 eV": 0.86, "−0.3 to 0 eV": 0.5, "0 to 0.3 eV": 0.39, "0 to 1.5 eV": 0.7}, "shares_at_the_fermi_level_percent": {"Fe 3d": 74, "Al 3p": 12, "the rest": 13}, "states_at_the_fermi_level_per_eV_per_atom_of_its_element": {"Fe 3d": 0.42, "Zn 3d": 0.013, "Al 3p": 0.26}}, "ground_state": {"method": "r²SCAN", "program": "our DFT code", "energy_above_hull_meV_per_atom": 19, "magnetic_order": "ferromagnetic"}, "notes_on_the_results": {"notes": ["Within 1.5 eV of the Fermi level the density of states, per eV and atom and averaged over about 0.1 eV, is highest (1.23) at +1.40 eV. Within 1.5 eV of the Fermi level it is lowest (0.38) at +0.20 eV."]}, "run_times": {"this_property": ["Our DFT code, r²SCAN single point with density of states (20 atoms, 300 k-points, 1,296-point k-mesh for the density of states, spin-polarised): 75 s on 16 vCPUs (AMD EPYC)."]}}